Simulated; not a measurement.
{"formula": "RbTcO4", "space_group": "I4_1/a", "property": "refractive index and optical absorption", "method": {"name": "r²SCAN by independent particles, moved to HSE06's gap, without excitons, local fields, phonons or spin–orbit coupling", "program": "dft", "known_error": "In our tests on 54 crystals with direct gaps over 1.2 eV, it missed the refractive index measured below the gap by 3% on average, while Abbe numbers were about a quarter too high, and absorption near the edge was often only half the measured."}, "notes": ["The onsets share the error of HSE06's gap. In our tests on 35 oxides of early transition metals to which it gave over 4 eV, HSE06's gap was always wider than the measured one, mostly an edge of absorption, by 1.0 eV on average.", "The remaining notes are on the crystal's structure and ground state.", "The gap in r²SCAN is typically 20 to 30% too narrow, by our tests."], "values": {"refractive_index_at_long_wavelengths": 1.87, "electronic_permittivity": 3.5, "refractive_index_at_589_nm": 1.92, "refractive_index_at_589_nm_by_polarisation": {"across c": 1.93, "along c": 1.92}, "birefringence_at_long_wavelengths": 0.006, "birefringence_at_589_nm": 0.006, "abbe_number": 23, "onset_of_direct_absorption_at_1_per_μm_eV": 5.04, "onset_above_band_gap_eV": 0.11, "onset_of_direct_absorption_at_10_per_μm_eV": 5.1, "direct_absorption_at_589_nm_per_μm": 0, "efficiency_of_an_ideal_solar_cell_0.5_μm_thick_by_direct_absorption_percent": 0.0}, "structure": {"origin_choice": 2, "cell": {"a": 5.842, "c": 13.137}, "sites": [["Rb", "4a", 0, 0.25, 0.125], ["Tc", "4b", 0, 0.25, 0.625], ["O", "16f", 0.1115, 0.0365, 0.6996]], "relaxed_in": "r²SCAN", "starting_structure": "a calculated one from the Materials Project"}, "ground_state": {"method": "r²SCAN", "program": "dft", "energy_above_hull_meV_per_atom": 0, "magnetic_order": "none"}, "notes_on_the_results": {"notes": ["Every transition is moved up by 1.05 eV, which makes the least direct gap 4.93 eV, as in HSE06. That is also its band gap.", "The transition across r²SCAN's least direct gap, at Γ, is forbidden or nearly so: its Kane energy 2|p|²/m is under 0.01 eV. The first transition at that point whose mean Kane energy is 1 eV or more lies 0.28 eV higher.", "The polarisations' onsets lie close together: their spread, from where one reaches 1 per μm to where all do, is 0.06 eV.", "Up to 12 eV, the mean ε₂, smoothed by 0.1 eV, has 5 peaks, of which the lowest in energy and the most prominent are 11 at 5.4 eV, 4.5 at 8.4 eV, 8.6 at 9.1 eV and 4.8 at 11.3 eV.", "The remaining notes are on the crystal's structure and ground state.", "An estimate puts this formula's other structure higher. It rests on a stored DFT result in the DFT code's r²SCAN+rVV10, shifted by a fit to the scale of the DFT code's r²SCAN. Only the shift depends on a structure that a learned potential relaxed."]}, "run_times": {"this_property": ["HSE06 single point with band energies (12 atoms, 32 k-points, bands at 3 k-points): 17 s on 16 vCPUs (Intel Xeon).", "r²SCAN single point with independent-particle optics (12 atoms, 75 k-points, 103 bands, k·p interpolation between the k-points): 20 s on 4 vCPUs (AMD EPYC).", "r²SCAN single point with independent-particle optics (12 atoms, 75 k-points, 1 k-point for the optics, 34 empty bands): 8 s on 4 vCPUs (AMD EPYC).", "Together these used 6.4 vCPU-minutes."]}}